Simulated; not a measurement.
{"film": "amorphous In–Si oxide (In:Si = 14:1)", "defect": "an oxygen vacancy", "series": "Oxygen vacancies in amorphous In–Si oxide (In:Si = 14:1), from site to site", "method": "Plane-wave PAW DFT in our DFT code, at the one k-point (¼, ¼, ¼) and at the film's own fixed lattice. r²SCAN found the structures, with the middle of a smooth cutoff at 330 eV in the searches and then at 540 eV. HSE06, DD-PBE0 and HISS are single points at those structures, at 510 eV. DD-PBE0 has 1/ε∞ = 0.252 of exact exchange, by the film's calculated ε∞, and HISS is a double range-separated hybrid. An even number of electrons was relaxed without spin, and then tested for a lower magnetic state in r²SCAN, but in the hybrids only at saddles with a narrow gap. \"HSE06, relaxed\" is no single point, but has each structure converged again in HSE06. At each charge DFT relaxed starting structures about the site, and for a full shell that stayed there a learned potential proposed more. The lowest form at the site was taken, which needn't be the lowest in the cell. Where hops were searched, it then settled, step by step, into any lower minimum that it reaches with its electrons kept, either over less than 0.2 eV or, if that minimum is no hop away, by a way no higher than its lowest hop. Values are for the settled form unless they say otherwise. A vacancy lies at that O site of the perfect film which is left over when all O are matched to those by the least movement, so it can move while trapped electrons stay on some of the same metals. An ionised one often settles at another site, and its main level then includes that move. Annealing, which wasn't done, would let an ionised one find lower sites and the glass close up further about it, and so raise its levels. Where no other start held two electrons, some moved metals or an O by 1 to 3 Å to make room for them, and how fast such a form arises is unknown. A formation energy has the Fermi level at the conduction edge, counts O from ½O₂ and H from ½H₂ at rest, and has Kumagai and Oba's correction for a charge's images. A level (q/q′) is the Fermi level at which those charges tie. Levels are counted from the same method's conduction edge in the perfect cell, with its atoms at rest, so a negative one is in the gap and a positive one in the band. That edge is at Γ, from a 2×2×2 mesh. Electrons that spread over more than a quarter of the atoms are the band's, and give no value. Atoms' shares and charges, lengths and harmonic wavenumbers are r²SCAN's. A free energy adds the ideal gas and three modes for each atom that comes or goes, and no other change in the film's vibrations or edges. To see whether the glass itself had relaxed, each full shell's form was undone, with any missing O put back in the best of up to 25 holes. A form one hop away wasn't, and may include such a gain. It's the end of one of the lowest few hops, and others may end lower. A metal counts as bonded to O and to H within 2.65 and 2.45 Å for In and 2.15 and 1.95 Å for Si. A bond to O is broken or made if it passes that by 0.15 Å on both sides. Coordinates are in Å from the O, the vacant site, the H or the middle of two H.", "film's_making": "The film is modelled by 6 cubic and periodic cells of 152 atoms, with no surface and no hydrogen of their own. They're fully oxidised (In at +3, Si at +4), so no cation dopes them, and they have no carriers. A learned potential cooled each from a melt, at 30 K/ps from 1,900 to 700 K, at no pressure. Its cations began mixed at random, and cells so small can't show whether they would separate. 1 more of this film's cells was dropped for beginning to crystallise. r²SCAN relaxed the cells to zero pressure, though a cube keeps a shear stress, mostly of 1 to 2 GPa, and aged them: it put a vacancy (neutral, and +2) or a proton at each O, or a hydride beside each metal atom, relaxed, undid that and relaxed again, and kept forms that were over 0.04 eV lower with no O–O or metal–metal bond. A wider search can still find lower ones. A sputtered or ALD film isn't made so, and its structure may differ.", "known_errors": "A random sample of defects was repeated, across some tens of amorphous oxides of In or Sn with various other cations. At the same structures, 34 r²SCAN levels differed in VASP by 0.03 eV, and 70 formation energies by 0.05 (root mean squares; 2 and 4% of the gap). From each method's conduction edge, 136 levels lay on average 0.53 eV higher in r²SCAN than in the RPA with G₀W₀'s edge, and 0.38 higher in HSE06 (20 and 14% of G₀W₀'s gap). DD-PBE0's and HISS's differed from the RPA's by 2 and 4% of it (root mean squares), though their gaps are 19 and 23% wider. None of those was a one-electron level, or that of a hydroxyl's own search. The following tests are of the same methods in amorphous In–Ga–Zn oxides, and not in this film. At 34 sites r²SCAN's search was repeated with twice the effort and another seed. Of their 60 forms, 49 kept their energy within 0.05 eV. Seven came out lower, by up to 0.4 eV (about 30% of r²SCAN's gap), and four higher, by up to 0.75. Forms in five compositions were relaxed again in cells eight times as large, in r²SCAN at the lower cutoff and with no new search. Some bare vacancies then gave their electrons to the band, and fell by 0.4 to 1.5 eV (30% of r²SCAN's gap or more), so the small cell can hold forms that a film wouldn't. They were all three neutral ones whose filled level lay within 0.3 eV of the conduction edge, three of 13 from there to 0.7, and seven of nine at +1 within 0.6, but none of 13 deeper forms. With electrons kept at the defect, 39 levels moved by 0.05 eV (root mean square; 4% of that gap), and 81 formation energies by 0.06, but 20 others, in which more than five atoms move over 0.5 Å, by 0.18 (15%). Where the ionised vacancy barely stays at its site, how far it settles depends on the search. ", "lab_check": "Nothing that this method gives for defects in this film has been checked against measurements. Against six measured amorphous oxides with Sn or Mg, HSE06's gaps were on average 31% too narrow, and HISS's and DD-PBE0's 12 and 15% off (root mean squares). What follows is of the same method in oxides of In, Ga and Zn alone. We found no measured thermodynamic level or formation energy of this defect in an amorphous film, so those and their trends with composition are unchecked. In crystalline ZnO, each method makes the vacancy deep, with no stable +1 charge, as is observed. Its filled level's depth there was 32% (1.0 eV) less than its absorption peak's energy in HSE06, which misses our bar of 0.8 eV, and 9 to 11% less in DD-PBE0 and HISS. With no bar set, 53 neutral vacancies' filled levels in amorphous InGaZnO₄ were compared with the mean optical depths of states in two sorts of transistor, which were put down to vacancies only by comparison with DFT. On average HSE06's were 17 and 31% too shallow, DD-PBE0's 36 and 13% too deep, and HISS's within 15%. HSE06's gap of amorphous InGaZnO₄ is 21% under measured ones, and DD-PBE0's and HISS's are 8 to 9% over.", "cell": {"atoms": "In56 Si4 O92", "side_Å": 12.58, "film's_density_g/cm³": 6.66}, "site": "cell 4, site 147 (In2Si), an O that was chosen at random, apart from its cell's others", "that_O_in_the_perfect_film": {"its_metals_(and_how_many_O_each_has)": "Si at 1.65 Å (4 O), In at 2.15 Å (5 O), In at 2.19 Å (6 O)", "Bader_charge_e": -1.51, "electron's_potential_energy_over_the_mean_at_O_eV": -0.41, "atoms_within_3.5_Å_xyz": "O 0.00 0.00 0.00; Si -0.20 1.41 -0.83; In -0.58 -1.99 -0.59; In 1.79 -0.66 1.06; O 0.10 1.04 -2.42; O 0.79 2.51 -0.15; O -1.76 1.95 -0.69; O 2.81 0.33 -0.64; O -1.50 -2.15 1.26; O -1.54 1.06 2.26; O 0.77 -1.87 -2.23; O 1.25 -2.74 0.56; O 0.64 -0.81 2.91; In 0.24 2.10 2.33; O 2.17 1.40 1.97; In 2.06 -0.30 -2.58"}, "cell's_gap_eV": {"r²SCAN": 1.28, "HSE06": 2.23, "DD-PBE0": 2.94, "HISS": 3.17, "HSE06, relaxed": 2.29}, "calculated_static_permittivity_in_the_correction": 15.2, "charges": [{"charge": "+2", "starting_structures": "29, of which 6 went to another place or bonding", "film's_change": {"furthest_move": "Si by 1.26 Å", "move_over_0.5_Å": "1 Si, 4 O and 1 In", "bonds_broken": "3 In–O", "bonds_made": "4 In–O and 1 Si–O"}, "atoms_within_3.5_Å_xyz": "In -0.65 -2.13 -0.59; In 1.88 -0.76 1.20; O 0.01 1.02 -2.37; O -1.43 0.94 1.98; O 2.62 0.24 -0.56; O -1.48 -2.11 1.25; O 0.41 -1.67 -2.29; Si -0.38 2.42 -1.57; O -1.85 2.21 -0.85; O 1.25 -2.71 0.53; O 0.89 2.88 -0.66; O 0.64 -0.80 2.96; In 1.87 -0.16 -2.53; O 2.08 1.38 1.94; In 0.19 2.03 2.55", "formation_energy_eV": {"r²SCAN": 2.41, "HSE06": 2.51, "DD-PBE0": 3.15, "HISS": 3.65, "HSE06, relaxed": 2.57}, "of_which_the_images'_correction_in_r²SCAN_eV": 0.27}, {"charge": "+1", "starting_structures": "4, of which 4 gave electrons to the conduction band", "no_form": "r²SCAN found none here, and the hybrids weren't tried."}, {"charge": "0", "starting_structures": "31, of which 6 gave electrons to the conduction band", "trapped_electrons": {"of_the_highest_filled_level": "Si with 3 O has 18% (and gains 0.79 e), In with 4 O has 16% (and gains 0.52 e)", "closest_of_those_metals": "Si–In at 2.82 Å, against 3.43 in the perfect film"}, "film's_change": {"furthest_move": "In by 0.64 Å", "move_over_0.5_Å": "1 In and 1 O", "bonds_broken": "2 In–O", "bonds_made": "1 In–O"}, "atoms_within_3.5_Å_xyz": "Si -0.36 1.13 -0.82; In -0.66 -1.67 -0.61; O 0.64 2.06 0.05; In 1.83 -0.67 1.16; O 0.09 0.89 -2.40; O -1.86 1.82 -0.77; O -1.49 0.99 2.12; O 2.76 0.29 -0.59; O -1.48 -2.10 1.27; O 1.31 -2.70 0.67; O 0.62 -0.82 2.93; In 0.25 2.09 2.31; O 1.15 -2.07 -2.08; O 2.20 1.38 2.03; In 2.09 -0.27 -2.58", "trapped_electrons'_Kohn–Sham_level_eV": {"r²SCAN": -0.7, "HSE06": -1.28, "DD-PBE0": -1.95, "HISS": -1.88, "HSE06, relaxed": -1.39}, "formation_energy_eV": {"r²SCAN": 4.99, "HSE06": 4.78, "DD-PBE0": 4.8, "HISS": 5.3, "HSE06, relaxed": 4.77}, "a_lower_form_one_hop_away": {"hop": "the vacancy moves", "barrier_in_r²SCAN_eV": 0.51, "formation_energy_eV": {"r²SCAN": 3.46, "HSE06": 3.17, "DD-PBE0": 3.19, "HISS": 3.56, "HSE06, relaxed": 3.17}}}], "level_(+2/0)_from_the_conduction_edge_eV": {"r²SCAN": 1.29, "HSE06": 1.13, "DD-PBE0": 0.82, "HISS": 0.82, "HSE06, relaxed": 1.1}, "that_level_with_the_lower_forms_one_hop_away_eV": {"r²SCAN": 0.52, "HSE06": 0.33, "DD-PBE0": 0.02, "HISS": -0.05, "HSE06, relaxed": 0.3}, "stable_charge_at_the_conduction_edge,_before_any_hop": {"r²SCAN": "+2", "HSE06": "+2", "DD-PBE0": "+2", "HISS": "+2", "HSE06, relaxed": "+2"}, "those_methods_agree_on_it": true, "notes": ["In HISS, the other charge is the stable one after that hop."], "note_on_the_runs": "A run of rough relaxations has up to four, with the time of all and the steps of the longest.", "run_times": ["rough r²SCAN relaxations of a search, in our DFT code, 36 runs (151 to 152 atoms): 68 to 1,464 s each on 4 vCPUs (AMD EPYC, Intel Xeon).", "relaxations with a learned potential, and not DFT, 2 runs (151 atoms): 7 to 9 s each on one shared H100.", "r²SCAN relaxation and single point, in our DFT code, 4 runs (151 to 152 atoms): 148 to 409 s each on 8 vCPUs (AMD EPYC, Intel Xeon).", "single points in HSE06, DD-PBE0, HISS, with the search for lower states, in our DFT code, 3 runs (151 to 152 atoms): 36 to 62 s each on one H100.", "HSE06 relaxation and single point, in our DFT code, 3 runs (151 to 152 atoms): 21 to 26 s each on one H100.", "the molecule O₂ in each method, in our DFT code (2 atoms): 72 s on one H200.", "r²SCAN force constants by finite differences, in our DFT code (152 atoms): 187 s on 8 vCPUs (AMD EPYC).", "single points in r²SCAN, HSE06, DD-PBE0, HISS, with the search for lower states, in our DFT code (152 atoms): 101 s on one H100.", "single points in HSE06, with the search for lower states, in our DFT code (152 atoms): 33 s on one H100."]}